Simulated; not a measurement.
{"formula": "PdIn2", "space_group": "I4/mcm", "property": "plasma frequency and Fermi velocity", "method": {"name": "r²SCAN", "program": "The DFT code and BoltzTraP2 26.3.1", "known_error": "In our tests on 28 metals, its plasma frequencies missed the measured ones by 13% in the median and were mostly too high, most of all in the magnets Fe and FeSn, at 1.7 and 2.6 times the measured."}, "notes": ["BoltzTraP2 interpolated the bands from 1063 irreducible k-points. The sums over the Fermi surface are at 300 K, without spin–orbit coupling. The plasma frequency is Drude's, unscreened. All electrons are taken to have one mean free path λ, which isn't calculated. Correlations that make electrons heavier are left out."], "values": {"plasma_frequency_eV": 6.58, "rms_fermi_velocity_1e5_m_per_s": 9.35, "resistivity_times_mean_free_path_1e-16_ohm_m2": 11.5, "lowest_plasma_frequency_eV": 5.77, "highest_plasma_frequency_eV": 6.95, "resistivity_times_mean_free_path_along_best_axis_1e-16_ohm_m2": 10.8, "resistivity_times_mean_free_path_along_worst_axis_1e-16_ohm_m2": 13.2}, "structure": {"cell": {"a": 6.568, "c": 5.702}, "sites": [["Pd", "4a", 0, 0, 0.25], ["In", "8h", 0.167, 0.667, 0]], "relaxed_in": "r²SCAN", "starting_structure": "a calculated one from the Alexandria database"}, "ground_state": {"method": "r²SCAN", "program": "dft", "energy_above_hull_meV_per_atom": 54, "magnetic_order": "none"}, "notes_on_the_results": {"notes": ["The plasma frequency is 6.95 eV in the ab plane and 5.77 along c, with a root mean square of 6.58. On their own k-mesh, these sums have 0.39 states per eV and atom at the Fermi level.", "The resistivity times λ is 10.8 × 10⁻¹⁶ Ω m² in the ab plane and 13.2 along c, with a harmonic mean of 11.5.", "The remaining notes are on the crystal's structure and ground state.", "The crystal's relaxation began in space group Fmmm with 6 atoms in the primitive cell, and ended within 0.03 Å of the higher symmetry of space group I4/mcm.", "Another structure of this formula, one built by analogy with a form of PtIn₂, in space group Fm-3m, lies 44 meV per atom below the crystal."]}, "run_times": {"this_property": ["r²SCAN single point with band energies, 2 runs (6 atoms, 7×7×7 k-mesh): 14 s (bands at 66 k-points) and 33 s (bands at 163 k-points) on 4 vCPUs (Intel Xeon).", "r²SCAN single point with band energies, 5 runs (6 atoms, 7×7×7 k-mesh): from 9 s (bands at 405 k-points) to 11 s (bands at 320 k-points) on 16 vCPUs (AMD EPYC), summing to 49 s.", "BoltzTraP2, band interpolation and Boltzmann transport, 4 runs (6 atoms, 4 bands): from 7 s (405 irreducible k-points) to 14 s (1,063 irreducible k-points) on 4 vCPUs (AMD EPYC), summing to 37 s.", "Together these used 19 vCPU-minutes."]}}